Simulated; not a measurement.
{"formula": "CaY2Se2S2", "space_group": "P2/m", "property": "dielectric response", "method": {"name": "r²SCAN perturbation theory for the field, and r²SCAN+rVV10 finite displacements for the vibrations, at 0 K", "program": "dft", "known_error": "In our tests against measurements, in r²SCAN, electronic permittivities of main-group and closed-shell compounds were typically 4% too high (65 crystals), and static ones under 20 were 4% off (85, mostly measured at room temperature)."}, "notes": ["The indices and the reflectance, at normal incidence, hold well below the gap and above the vibrations, and the polarisability is by Clausius and Mossotti's relation. A single permittivity is a mean over directions, and the single index and the reflectance follow from the mean electronic permittivity. The principal indices are listed lowest first, and the birefringence is their spread.", "Tensors have x along a and y in the plane of a and b, and a Born tensor is that of the atom at its site's listed position, with a row for each direction of the field. An element's sites are numbered in the structure's order.", "The listed frequencies are harmonic, at Γ and transverse, with each degenerate set given once. Stability away from Γ wasn't calculated.", "The remaining notes are on the crystal's structure and ground state.", "The gap in r²SCAN+rVV10 is typically 20 to 30% too narrow, by our tests."], "values": {"static_permittivity": 12.9, "electronic_permittivity": 5.46, "ionic_permittivity": 7.46, "refractive_index": 2.34, "principal_refractive_indices": [2.21, 2.395, 2.401], "birefringence": 0.191, "reflectance_below_the_gap": 0.161, "electronic_polarisability_Å3_per_formula_unit": 26.6, "static_permittivity_tensor": [[14.2, 0, 0.41], [0, 14.7, 0], [0.41, 0, 9.87]], "electronic_permittivity_tensor": [[5.74, 0, 0.02], [0, 5.76, 0], [0.02, 0, 4.89]], "born_charges_e": [{"site": "Ca", "mean": 2.62, "tensor": [[2.12, 0, -0.13], [0, 2.26, 0], [0.02, 0, 3.48]]}, {"site": "Y1", "mean": 3.24, "tensor": [[3.38, 0, -0.05], [0, 4.25, 0], [-0.16, 0, 2.09]]}, {"site": "Y2", "mean": 3.79, "tensor": [[4.9, 0, 0.13], [0, 4.01, 0], [0.07, 0, 2.45]]}, {"site": "Se", "mean": -2.33, "tensor": [[-2.2, 0, -0.57], [0, -2.72, 0], [-0.56, 0, -2.08]]}, {"site": "S", "mean": -2.49, "tensor": [[-3.0, 0, 0.6], [0, -2.54, 0], [0.6, 0, -1.93]]}], "infrared_active_frequencies_cm-1": [80, 102, 126, 133, 158, 176, 176, 184, 203, 242, 257, 272], "permittivity_that_each_adds": [0.01, 0.01, 0.3, 0.35, 1.25, 1.72, 0.73, 0.92, 0.91, 0.07, 0.69, 0.51], "other_optical_frequencies_cm-1": [136, 140, 158, 208, 250, 277], "highest_polar_longitudinal_frequency_cm-1": 348}, "structure": {"cell": {"a": 6.849, "b": 4.07, "c": 6.934, "beta": 105.11}, "sites": [["Ca", "1a", 0, 0, 0], ["Y", "1f", 0, 0.5, 0.5], ["Y", "1g", 0.5, 0, 0.5], ["Se", "2n", 0.2691, 0.5, 0.2457], ["S", "2m", 0.2228, 0, 0.7148]], "relaxed_in": "r²SCAN+rVV10", "starting_structure": "a calculated one, made by putting other elements into a structure from the Materials Project or the Crystallography Open Database and relaxing it with the learned potential PET-OMat"}, "ground_state": {"method": "r²SCAN+rVV10", "program": "dft", "energy_above_hull_meV_per_atom": 38, "magnetic_order": "none"}, "notes_on_the_results": {"notes": ["Of the 7.46 that the ions add to the mean permittivity, 1.72 comes from the vibration at 176 cm⁻¹ (kinetic energy 52% Ca, 35% Se and 11% Y), 1.25 from that at 158 cm⁻¹ (65% Y and 28% Se) and 0.92 from that at 184 cm⁻¹ (40% Ca, 31% S and 24% Y). The lowest vibration that adds 0.1 or more is at 126 cm⁻¹ (40% Y, 29% Se and 22% Ca), and adds 0.30. The polar vibrations' mean frequency, weighted by what each adds and taken over inverse squares, is 178 cm⁻¹.", "The lowest optical vibration's kinetic energy is 61% Y, 15% S and 15% Se, and the highest one's 94% S.", "The structure's symmetry forbids piezoelectricity."]}, "run_times": {"this_property": ["r²SCAN+rVV10 finite-difference Γ-point phonons with their ground state (7 atoms, 80 k-points): 35 s on 16 vCPUs (Intel Xeon).", "r²SCAN DFPT permittivity and Born charges with their ground state (7 atoms, 80 k-points, further k-points of its own for the field's response): 13 s on 16 vCPUs (AMD EPYC).", "Together these used 13 vCPU-minutes."]}}